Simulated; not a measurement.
{"formula": "InMoO4", "space_group": "Cmmm", "property": "electric field gradients and quadrupole couplings", "method": {"name": "r²SCAN+U (U = 2.7 eV on Mo)", "program": "dft", "known_error": "In our tests on 74 crystals, none a known magnet or with a U, 83 quadrupole couplings lay typically 10% from the measured ones, but small ones can be far off, and in four salts with nearly degenerate d orbitals Fe's Mössbauer splittings were mostly 1.6 to 3 times too large."}, "notes": ["The gradients are for atoms at rest. Vzz is the tensor's principal value of largest size. A coupling is the size of eQVzz/h, for the isotope's tabulated quadrupole moment Q (Stone, IAEA, INDC(NDS)-0833, 2021). A site's number counts its element's sites in the structure's order.", "Spin–orbit coupling is left out, which can move the gradients at and beside In. In our tests it moved some heavy elements' by next to nothing, and Bi's in Bi₂Se₃ by over half.", "The gradients are those of the magnetic state, whose order, uneven filling of the orbitals or slight distortion can give a site a gradient or an asymmetry that the structure's symmetry forbids. Where it makes a site's atoms differ, the largest is given. An NQR line leaves out the hyperfine field of that order, which would split it.", "The remaining notes are on the crystal's structure and ground state.", "The gap in r²SCAN+U may be too narrow, but a U on Mo or W can also open a gap in a crystal that is really a metal.", "r²SCAN+U can choose the wrong magnetic order, or give one to a crystal that really has none.", "A U can give moments to a compound with one d electron that really has none, as it does the metal SrVO₃, and VO₂, whose ions really pair."], "caution": "The crystal's structure or ground state is in some doubt; see the notes after the results.", "structure": {"cell": {"a": 6.645, "b": 6.782, "c": 3.209}, "sites": [["In", "2a", 0, 0, 0], ["Mo", "2c", 0.5, 0, 0.5], ["O", "4h", 0.2156, 0, 0.5], ["O", "4i", 0, 0.3165, 0]], "relaxed_in": "r²SCAN+U (U = 2.7 eV on Mo)", "starting_structure": "a calculated one from the Alexandria database"}, "values": {"sites": {"In": {"Vzz_1e21_V_per_m2": 3.17, "asymmetry": 0.78, "Vzz_axis": "along a", "isotope": "115In", "quadrupole_coupling_size_MHz": 59.1, "highest_NQR_line_MHz": 9.35}, "Mo": {"Vzz_1e21_V_per_m2": 6.09, "asymmetry": 0.2, "isotope": "95Mo", "quadrupole_coupling_size_MHz": 3.24, "highest_NQR_line_MHz": 0.964}, "O1": {"Vzz_1e21_V_per_m2": -3.46, "asymmetry": 0.13, "isotope": "17O", "quadrupole_coupling_size_MHz": 2.14, "highest_NQR_line_MHz": 0.641}, "O2": {"Vzz_1e21_V_per_m2": -4.56, "asymmetry": 0.15, "isotope": "17O", "quadrupole_coupling_size_MHz": 2.82, "highest_NQR_line_MHz": 0.842}}}, "ground_state": {"method": "r²SCAN+U", "program": "dft", "energy_above_hull_meV_per_atom": 8, "magnetic_order": "ferromagnetic", "kind_of_order_is_decided_in_this_method": false}, "notes_on_the_results": {"notes": ["By Löwdin's projections, In's p orbital along the axis of Vzz holds 0.37 electrons, and the two across it 0.39 each on average. These counts move charge from anions to cations, so they compare only between sites with like neighbours, and to about 0.03 electron. So small an imbalance says little about the gradient.", "The remaining notes are on the crystal's structure and ground state.", "The magnetic order is undecided, since the lowest states are too close to rank with confidence.", "The gap depends on the order: in r²SCAN+U and on the same k-points, another state, with opposed spins and no net moment, has a gap that is 0.22 eV wider.", "The electrons with a U may settle in several states, and this is the lowest that a search found in this cell.", "A U works against bonds between atoms of Mo or W, and favours moments in their place: in our tests with r²SCAN, it removed the pairs of MoO₂'s measured structure, and took the real La₂Mo₂O₇ from 9 to 67 meV per atom above the hull. Here such atoms have moments and lie near enough to bond, so those moments, the structure and any gap may be false, and the crystal may seem more stable than it is."]}, "run_times": {"this_property": ["r²SCAN+U single point with electric field gradients (6 atoms, 512 k-points, spin-polarised): 10 s on 4 vCPUs (AMD EPYC).", "r²SCAN+U single point (6 atoms, 512 k-points, spin-polarised): 14 s on 4 vCPUs (AMD EPYC).", "Together these used 96 vCPU-seconds."]}}